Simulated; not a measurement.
{"material": "amorphous La₂Sr₂O₅ on GaN", "family": "amorphous insulators on GaN and silicon carbide", "design": {"channel": "GaN", "host": "Sr", "guest": "La", "share": 0.5, "nitrogen": 0}, "what": "one cell of amorphous La₂Sr₂O₅", "formula": "La22Sr22O55", "method": "Quenched from the melt with the learned potential PET-MAD, which also gave the vibrations, and relaxed with its cell in r²SCAN (our DFT code). The gap with vibrations is from one snapshot, so its difference from the gap at rest is noisy. A gap is at Γ. It passes over one filled level for every 20 anions, and up to as many empty ones that are spread over fewer than ten atoms. The optical permittivity is from r²SCAN in VASP.", "check_against_measurements": {"summary": "Barriers for holes were compared with 18 photoemission values from three groups, mostly of simple oxides on GaN. A change of insulator within one group's values was 0.63 eV off, against 1.03 eV for predicting no change, but among the metal oxides alone it was hardly better than predicting no change. Barriers for electrons failed the same check (1.6 eV off, no better than no change), and oxynitrides, the interface's own dipole and the other properties are unchecked.", "properties": {"barrier for holes": {"bar": "missed, with an error in a change of 0.63 eV, where 0.5 was allowed and predicting no change gives 1.03", "least_change_taken_as_resolved": "0.65 eV"}}, "failed": {"barrier for electrons": "an error in a change of 1.63 eV, against a bar of 0.50 and 1.60 for predicting no change"}}, "known_limit": "Against 12 measured cases on GaN and SiC, ten of this method's conduction edges were within about 0.8 eV, as often high as low. MgO's was about 3 eV too low, and that of an oxide of Al and Ti 1.5 eV too high. So a change in the barrier for electrons between insulators was no better than predicting none.", "caveats": ["By our own rule, a cell is partly crystallised if its cations' strongest Bragg peak is over half a perfect crystal's. Glassy ones have 0.15 to 0.4 of it, and some lie between.", "The hybrid's gaps of these glasses can miss those of real films by about 2 eV either way. Silica's is 9.9 eV against a measured 8.9 (Afanas'ev and Stesmans, 2000), and MgO's barriers on GaN are 2.3 eV for holes and 0.1 for electrons, against a measured 1.2 and 2.8 (Supardan and colleagues, 2019)."], "quench_ps": 14.1, "partly_crystallised": false, "density_g_cm3": 4.824, "optical_permittivity_zz": 3.52, "gap_ev": {"r2scan": 2.808, "hse06": 3.739, "dielectric_dependent_pbe0": 4.739, "dielectric_dependent_pbe0_with_vibrations": 4.559}, "cations": {"La": {"anions_around": 5.364, "median_bond_angstrom": 2.414}, "Sr": {"anions_around": 5.227, "median_bond_angstrom": 2.51}}, "largest_force_left_ev_angstrom": 0.037, "structure_from_learned_potential": {"lattice_angstrom": [[12.674, 0.0, 0.0], [0.0, 12.674, 0.0], [0.0, 0.0, 12.674]], "sites_fractional": [["Sr", 0.4667, 0.1666, 0.8677], ["Sr", 0.357, 0.6694, 0.2307], ["O", 0.3775, 0.1166, 0.4908], ["La", 0.1556, 0.4291, 0.5865], ["La", 0.8829, 0.7117, 0.034], ["O", 0.8305, 0.1529, 0.7678], ["Sr", 0.4723, 0.6046, 0.5553], ["La", 0.7119, 0.0615, 0.6694], ["O", 0.0941, 0.9591, 0.9935], ["O", 0.981, 0.5948, 0.2571], ["Sr", 0.7234, 0.3168, 0.8334], ["O", 0.8907, 0.7541, 0.5428], ["Sr", 0.4299, 0.3476, 0.0935], ["La", 0.189, 0.9508, 0.3104], ["O", 0.7181, 0.7626, 0.3507], ["O", 0.3317, 0.9475, 0.9707], ["O", 0.7975, 0.9935, 0.5183], ["Sr", 0.4748, 0.2432, 0.6042], ["O", 0.5988, 0.2732, 0.0108], ["O", 0.5488, 0.3096, 0.7672], ["La", 0.5186, 0.626, 0.0261], ["La", 0.1833, 0.8078, 0.0082], ["Sr", 0.1319, 0.6349, 0.3919], ["O", 0.8386, 0.653, 0.8628], ["O", 0.1011, 0.4206, 0.968], ["O", 0.8535, 0.384, 0.9668], ["O", 0.0313, 0.3453, 0.2053], ["O", 0.7311, 0.6425, 0.1138], ["La", 0.4295, 0.898, 0.1124], ["O", 0.4692, 0.6039, 0.3694], ["Sr", 0.958, 0.9873, 0.1184], ["O", 0.3932, 0.4796, 0.96], ["La", 0.4419, 0.141, 0.325], ["O", 0.0142, 0.9297, 0.7051], ["La", 0.9748, 0.2765, 0.0419], ["La", 0.4555, 0.4587, 0.7949], ["Sr", 0.7546, 0.1431, 0.4081], ["Sr", 0.7126, 0.8134, 0.5339], ["O", 0.8542, 0.1383, 0.0807], ["La", 0.6309, 0.6011, 0.2973], ["O", 0.0656, 0.6571, 0.0211], ["O", 0.2517, 0.8263, 0.1886], ["Sr", 0.6873, 0.8363, 0.1831], ["La", 0.8666, 0.5722, 0.5747], ["La", 0.6742, 0.1449, 0.1044], ["La", 0.8999, 0.7374, 0.3358], ["O", 0.0205, 0.5055, 0.4876], ["O", 0.8488, 0.291, 0.4615], ["O", 0.321, 0.2273, 0.9788], ["O", 0.6143, 0.513, 0.8888], ["O", 0.2241, 0.3091, 0.4774], ["O", 0.586, 0.0316, 0.804], ["O", 0.1005, 0.2796, 0.6809], ["O", 0.8688, 0.8803, 0.9328], ["O", 0.0926, 0.1803, 0.9349], ["O", 0.2284, 0.7436, 0.8329], ["Sr", 0.9525, 0.4989, 0.845], ["La", 0.9132, 0.7919, 0.7512], ["O", 0.5427, 0.4975, 0.16], ["O", 0.3577, 0.7132, 0.0202], ["Sr", 0.9167, 0.2649, 0.6333], ["O", 0.3508, 0.0277, 0.2182], ["O", 0.6059, 0.976, 0.0722], ["O", 0.2331, 0.4938, 0.7552], ["Sr", 0.9808, 0.0432, 0.8526], ["Sr", 0.701, 0.4548, 0.051], ["Sr", 0.1571, 0.2355, 0.308], ["O", 0.6753, 0.6277, 0.6047], ["Sr", 0.9156, 0.4213, 0.3475], ["Sr", 0.2344, 0.5692, 0.9319], ["O", 0.0662, 0.8244, 0.3785], ["O", 0.0153, 0.6251, 0.7051], ["O", 0.7343, 0.8467, 0.7309], ["O", 0.115, 0.0748, 0.2001], ["O", 0.6529, 0.192, 0.5599], ["O", 0.4673, 0.6426, 0.747], ["O", 0.5822, 0.7747, 0.9184], ["La", 0.6616, 0.6571, 0.7829], ["La", 0.2032, 0.2997, 0.8481], ["O", 0.1259, 0.0675, 0.4484], ["O", 0.6197, 0.1538, 0.2737], ["Sr", 0.4075, 0.8077, 0.8413], ["O", 0.8793, 0.8304, 0.1811], ["La", 0.2235, 0.0867, 0.0438], ["O", 0.3513, 0.2808, 0.2638], ["La", 0.1868, 0.665, 0.6849], ["La", 0.0941, 0.5104, 0.1441], ["Sr", 0.9848, 0.9406, 0.5194], ["La", 0.6847, 0.9206, 0.9036], ["O", 0.3256, 0.2157, 0.7313], ["O", 0.5227, 0.7486, 0.1776], ["O", 0.4889, 0.4189, 0.5382], ["O", 0.2293, 0.5344, 0.2596], ["La", 0.2238, 0.1499, 0.5792], ["O", 0.8308, 0.4252, 0.693], ["O", 0.7693, 0.5245, 0.4092], ["Sr", 0.3613, 0.4351, 0.3833], ["Sr", 0.6842, 0.3907, 0.5376], ["O", 0.2577, 0.5882, 0.5308]]}, "structure_after_r2scan": {"lattice_angstrom": [[12.516, -0.199, -0.225], [-0.199, 12.637, 0.138], [-0.225, 0.138, 12.769]], "sites_fractional": [["Sr", 0.449, 0.1452, 0.8625], ["Sr", 0.3586, 0.6728, 0.2249], ["O", 0.3626, 0.1097, 0.4917], ["La", 0.1532, 0.4254, 0.5851], ["La", 0.8881, 0.7124, 0.0324], ["O", 0.8101, 0.1399, 0.777], ["Sr", 0.4708, 0.5946, 0.557], ["La", 0.6937, 0.0518, 0.6655], ["O", 0.1027, 0.9605, 0.9893], ["O", 0.9814, 0.592, 0.2489], ["Sr", 0.7158, 0.3149, 0.84], ["O", 0.8904, 0.758, 0.5506], ["Sr", 0.4327, 0.3468, 0.0948], ["La", 0.1911, 0.9496, 0.312], ["O", 0.727, 0.7687, 0.3466], ["O", 0.3448, 0.9636, 0.9697], ["O", 0.7886, 0.9953, 0.522], ["Sr", 0.4648, 0.2418, 0.6071], ["O", 0.604, 0.2796, 0.0172], ["O", 0.537, 0.3032, 0.7724], ["La", 0.5261, 0.6323, 0.0291], ["La", 0.1904, 0.8103, 0.0005], ["Sr", 0.1424, 0.6355, 0.3895], ["O", 0.8437, 0.6561, 0.8594], ["O", 0.1036, 0.4185, 0.9684], ["O", 0.8529, 0.3874, 0.9709], ["O", 0.0254, 0.3453, 0.2082], ["O", 0.7325, 0.6479, 0.1108], ["La", 0.4363, 0.9032, 0.115], ["O", 0.4667, 0.6126, 0.3723], ["Sr", 0.9623, 0.9863, 0.1086], ["O", 0.3952, 0.4874, 0.9693], ["La", 0.4392, 0.1469, 0.3341], ["O", 0.017, 0.9414, 0.6985], ["La", 0.9735, 0.2756, 0.0439], ["La", 0.4553, 0.4576, 0.8082], ["Sr", 0.7508, 0.1455, 0.4123], ["Sr", 0.712, 0.8094, 0.5287], ["O", 0.8518, 0.136, 0.0875], ["La", 0.6285, 0.6057, 0.301], ["O", 0.0697, 0.6559, 0.0138], ["O", 0.2511, 0.829, 0.1866], ["Sr", 0.7005, 0.8367, 0.175], ["La", 0.8695, 0.5724, 0.578], ["La", 0.673, 0.1469, 0.1107], ["La", 0.9054, 0.728, 0.335], ["O", 0.0224, 0.5156, 0.4861], ["O", 0.8461, 0.2964, 0.4683], ["O", 0.3238, 0.231, 0.9726], ["O", 0.6165, 0.5136, 0.8929], ["O", 0.2184, 0.3085, 0.4784], ["O", 0.5593, 0.0042, 0.7905], ["O", 0.091, 0.2734, 0.6801], ["O", 0.8742, 0.8845, 0.9363], ["O", 0.0872, 0.1811, 0.94], ["O", 0.2355, 0.7504, 0.8264], ["Sr", 0.9536, 0.5019, 0.8475], ["La", 0.9201, 0.7943, 0.7459], ["O", 0.5469, 0.499, 0.1659], ["O", 0.365, 0.726, 0.02], ["Sr", 0.9028, 0.2567, 0.6429], ["O", 0.3601, 0.0289, 0.2208], ["O", 0.6122, 0.9773, 0.0647], ["O", 0.2343, 0.4875, 0.7578], ["Sr", 0.9834, 0.0429, 0.8484], ["Sr", 0.7044, 0.4558, 0.0568], ["Sr", 0.1496, 0.2305, 0.3099], ["O", 0.6754, 0.6242, 0.6047], ["Sr", 0.917, 0.4241, 0.3497], ["Sr", 0.2354, 0.571, 0.9297], ["O", 0.0742, 0.8197, 0.3866], ["O", 0.02, 0.6272, 0.7063], ["O", 0.7369, 0.8471, 0.7287], ["O", 0.1181, 0.074, 0.1981], ["O", 0.6426, 0.1902, 0.5571], ["O", 0.4663, 0.6418, 0.7471], ["O", 0.5942, 0.7755, 0.9176], ["La", 0.6626, 0.6607, 0.7819], ["La", 0.1974, 0.2973, 0.8463], ["O", 0.1143, 0.0664, 0.4387], ["O", 0.6151, 0.1566, 0.2764], ["Sr", 0.419, 0.8234, 0.8387], ["O", 0.8936, 0.8275, 0.1822], ["La", 0.2289, 0.0897, 0.0493], ["O", 0.3447, 0.2801, 0.2614], ["La", 0.1957, 0.6622, 0.6832], ["La", 0.0933, 0.5093, 0.1426], ["Sr", 0.9789, 0.9401, 0.5137], ["La", 0.6912, 0.927, 0.8989], ["O", 0.3115, 0.2009, 0.7303], ["O", 0.5308, 0.7505, 0.1803], ["O", 0.4906, 0.4107, 0.5251], ["O", 0.2306, 0.5353, 0.2596], ["La", 0.2086, 0.145, 0.5797], ["O", 0.8307, 0.4212, 0.6965], ["O", 0.7763, 0.5326, 0.4075], ["Sr", 0.3576, 0.4334, 0.3785], ["Sr", 0.6837, 0.3901, 0.5342], ["O", 0.2633, 0.5821, 0.5325]]}, "run_times": ["r²SCAN and HSE06 on the channel's crystal in our DFT code (4 atoms): 11 s on 16 vCPUs (Intel Xeon).", "melt, quench and vibrations of the glass with PET-MAD, 6 runs (99 atoms): 923 to 1,396 s each on 4 vCPUs (AMD EPYC, Intel Xeon).", "r²SCAN relaxation of the glass in our DFT code, 6 runs (99 atoms): 155 to 805 s each on 16 vCPUs (AMD EPYC, Intel Xeon).", "levels of the glass in our DFT code, once with HSE06 and twice with dielectric-dependent PBE0, 6 runs (99 atoms): 366 to 593 s each on 16 vCPUs (AMD EPYC).", "melt and quench of the insulator on the channel with PET-MAD, 10 runs (276 atoms): 1,069 to 6,337 s each on 16 vCPUs (AMD EPYC).", "r²SCAN relaxation of the stack in our DFT code, 10 runs (366 atoms): 748 to 1,651 s each on 16 vCPUs (Intel Xeon)."]}